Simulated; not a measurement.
{"formula": "Ra2Mn(OH)6", "space_group": "P2_1/c", "property": "orbital make-up of the electronic states", "method": {"name": "r²SCAN+U (U = 1.7 eV on Mn), with Löwdin's projections of the states", "program": "our DFT code", "known_error": "In our tests on eleven compounds of Cr to Ni, VASP's U, which acts on other orbitals than our DFT code's, gave the d states 1 to 9 points more of the valence edge, in one made the lowest empty state another band's, and moved the d states' centre up by up to 0.4 eV and the anion's p down by up to 0.6 in the five where those were compared, while another choice of orbitals often changes a share by 10 to 60% of itself."}, "notes": ["Our DFT code projects the states on free atoms' orbitals, made orthogonal by Löwdin's method, and our own script averages over energy, so counts and shares are approximate.", "A shell's centre is the mean energy of the middle 80% of its filled states, over all its element's atoms, and its marks are the means around their 10% and 90% points. Its count includes its share of the bonds, so a formally empty shell has one too.", "What a shell has below the lowest energy that is counted, as in the 2s bands of N, O and F, is left out, so its count can be short.", "Energies are from the valence-band top, and states are counted down to −12 eV. A shell may have gaps between its marks, so its centre is a mean and needn't be a level. Weight in a distant band can pull a mark far out, and the centre too.", "The U lowers the filled states of the shell that it acts on and raises the empty ones, so these figures depend on its size.", "The shares of the highest filled and the lowest empty state are means over any states that are degenerate with them. Those within 0.3 eV can differ, since a flatter band nearby can outweigh that state.", "The empty d shell of Ra is projected on for the shares, and not for the counts.", "The d shell of Ra is wide enough to take in part of the neighbours' states, so its weight in the filled states can be too high.", "The values leave out spin–orbit coupling.", "The remaining notes are on the crystal's structure and ground state.", "Nearly all the compounds of Ra from which the hull is built are copies of like elements' compounds, so a missing competing phase is likelier than usual.", "In our tests on oxides of divalent Mn or Ni, the gap in r²SCAN with a U was mostly too narrow, by up to 1.8 eV.", "r²SCAN+U can choose the wrong magnetic order, or give one to a crystal that really has none."], "caution": "Some of these results are doubtful; see the notes after them.", "values": {"filled_shells": {"Mn 3d": {"electrons_per_atom": 5.2, "centre_eV": -2.46, "lower_mark_eV": -4.6, "upper_mark_eV": -0.4}, "O 2p": {"electrons_per_atom": 5.2, "centre_eV": -3.77, "lower_mark_eV": -6.9, "upper_mark_eV": -2.1}, "H 1s": {"electrons_per_atom": 0.3, "centre_eV": -6.58, "lower_mark_eV": -7.9, "upper_mark_eV": -5.3}}, "shares_within_0.3_eV_of_the_valence_band_top_percent": {"Mn 3d": 53, "O 2p": 40, "Ra 6d": 1, "H 1s": 1, "the rest": 5}, "shares_within_0.3_eV_of_the_conduction_band_bottom_percent": {"H 1s": 14, "O 2p": 6, "Ra 6d": 1, "Mn 3d": 1, "the rest": 79}, "shares_of_the_highest_filled_state_percent": {"Mn 3d": 52, "O 2p": 42, "Ra 6d": 1, "H 1s": 1, "the rest": 4}, "shares_of_the_lowest_empty_state_percent": {"H 1s": 13, "O 2p": 3, "Mn 3d": 1, "Ra 6d": 1, "the rest": 82}}, "structure": {"cell": {"a": 6.156, "b": 6.434, "c": 10.659, "beta": 124.73}, "sites": [["Ra", "4e", 0.2645, 0.0533, 0.7468], ["Mn", "2a", 0, 0, 0], ["O", "4e", 0.1766, 0.0136, 0.2459], ["O", "4e", 0.2227, 0.7264, 0.0309], ["O", "4e", 0.3463, 0.2178, 0.0407], ["H", "4e", 0.2817, 0.1672, 0.4697], ["H", "4e", 0.32, 0.7158, 0.9852], ["H", "4e", 0.328, 0.5723, 0.8152]], "relaxed_in": "r²SCAN+U (U = 1.7 eV on Mn)", "starting_structure": "a guess, made by putting other elements into another crystal's structure, with its cell estimated from like compounds, by learned potentials and a fit to DFT's volumes"}, "ground_state": {"method": "r²SCAN+U", "program": "our DFT code", "energy_above_hull_meV_per_atom": 0, "magnetic_order": "antiferromagnetic"}, "notes_on_the_results": {"notes": ["The rest of the states lies in shells that aren't named, such as most elements' outer s, or in no orbital, as between the atoms. At the conduction-band bottom it is so large that the named shells are a poor description. Most metals' empty p shells aren't projected on, so their neighbours' counts and shares take in part of that weight."]}, "run_times": {"this_property": ["Our DFT code, r²SCAN+U single point with density of states, 2 runs (30 atoms, 48 k-points, 567-point k-mesh for the density of states, spin-polarised): 6.7 to 17 min each on 16 vCPUs.", "Of these, the runs added for the analysis of the shells (methods run: r²SCAN+U) used 1.8 vCPU-hours.", "Of these, the runs added for the analysis of the band edges (methods run: r²SCAN+U) used 4.6 vCPU-hours.", "A calculation may also rest on runs that weren't added for it."]}}